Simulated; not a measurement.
{"material": "amorphous Si₇₇Al₂₃ oxide", "family": "silicate glasses and oxynitrides", "design": {"base": "Si", "second": "Al", "second_percent": 23, "third": null, "third_percent": 0, "fourth": null, "fourth_percent": 0, "nitrogen": 0}, "nominal_atomic_percent": {"Al": 7.97, "O": 65.34, "Si": 26.69}, "method": "One cell of this glass, which learned potentials quenched from the melt and DFT then relaxed. One cell's values scatter about the glass's. Springs kept the hot anions from pairing. So fast a quench leaves more disorder than a real glass has, and the composition may really crystallise or unmix. VASP then calculated the cells in r²SCAN+rVV10 at one k-point, without spin. A cell counts as relaxed if no force is over 0.15 eV/Å. A learned potential proposes how the ions follow a strain or a field, and directions in which it slides are pinned. That can leave one cell's modulus a fifth too high. The moduli are Voigt's averages, an upper bound. Neighbours are counted within 1.32 times the cation's usual distance to its three nearest anions, and their means are over the cations. The mean bond length averages each kind of bond's median. The formation energy is from the elements' crystals and molecules, whose runs had their own cutoff and k-meshes, with no correction. The electrons' responses are plain r²SCAN's. The spectrum is of independent electrons on a finer mesh, with the empty bands raised by HSE06's shift. Tauc's line is fitted where α is 30,000 to 200,000 per cm, and no gap is given where it ends well below the cells' lowest transitions. The index is at 633 nm, from ε∞ in a finite field, with that spectrum's dispersion.", "check_against_measurements": {"summary": "Against measurements on dense films and bulk glasses of oxides and oxynitrides, this method's mean error, and its root-mean-square error in a change, were: density 1% low and 5% (45 cases); Young's modulus 18% low and 21% (29 cases); index 1% high and 3% (34 cases); dielectric constant κ 3% low and 37% (76 cases); Tauc gap 13% low and 23% (31 cases, and 1 with no value). Over amorphous materials of all sorts, they were 1% high and 2% for 50 bond lengths, and 1% high and 13% for 53 coordination numbers. No formation energy or thermal conductivity was compared.", "properties": {"density": {"bar": "met", "least_change_taken_as_resolved": "12%"}, "Young's modulus": {"bar": "missed, with an error in a change of 21% (23% among films), against a bar of 11% and 64% for predicting no change", "least_change_taken_as_resolved": "26%"}, "refractive index": {"bar": "missed, with an error in a change of 4.1% among films, against a bar of 3.5% and 19% for predicting no change", "least_change_taken_as_resolved": "7%"}, "dielectric constant κ": {"bar": "missed, with an error in a change of 37% (45% among films), against a bar of 15% and 90% for predicting no change", "least_change_taken_as_resolved": "57%"}, "Tauc gap": {"bar": "missed, with an error in a change of 23%, against a bar of 9% and 39% for predicting no change", "least_change_taken_as_resolved": "26%"}, "mean bond length": {"bar": "missed, with an error in a change of 2.7% among films, against a bar of 2% and 22% for predicting no change", "least_change_taken_as_resolved": "4%"}, "mean coordination number": {"bar": "missed, with an error in a change of 13% (15% among films), against a bar of 10% and 69% for predicting no change", "least_change_taken_as_resolved": "17%"}}}, "atoms_in_the_cell": {"Al": 8, "O": 66, "Si": 27}, "density_g_per_cm3": 2.281, "youngs_modulus_gpa": 66.261, "mean_coordination": 3.971, "mean_bond_length_angstrom": 1.647, "formation_energy_ev_per_atom": -2.983, "static_dielectric_constant": 4.196, "refractive_index": 1.481, "tauc_gap_ev": 6.589, "bulk_modulus_gpa": 43.056, "shear_modulus_gpa": 26.643, "electronic_dielectric_constant": 2.17, "hse06_gap_between_levels_at_gamma_ev": 6.087, "failures": [], "structure_from_the_learned_potential": {"cubic_cell_side_angstrom": 11.42, "positions_angstrom": {"Al": [[3.242, 10.832, 6.533], [5.067, 3.746, 8.529], [7.073, 7.594, 8.353], [9.853, 8.018, 4.742], [3.332, 4.959, 10.844], [7.84, 6.008, 5.49], [8.435, 3.536, 4.866], [10.065, 7.933, 7.804]], "O": [[5.778, 0.713, 4.992], [8.914, 7.364, 0.144], [1.115, 0.671, 2.871], [7.649, 6.174, 7.332], [0.609, 2.208, 7.689], [7.406, 9.661, 2.078], [10.56, 0.461, 11.019], [8.828, 3.773, 8.31], [7.229, 9.271, 4.661], [2.893, 9.816, 7.84], [8.615, 4.977, 10.49], [10.918, 2.832, 10.052], [0.092, 4.583, 2.328], [4.04, 1.685, 0.117], [2.748, 1.021, 6.745], [9.399, 3.408, 3.494], [4.928, 3.118, 4.377], [9.135, 4.757, 5.964], [5.801, 11.196, 0.555], [9.166, 8.716, 6.411], [9.65, 9.352, 3.623], [7.75, 11.065, 6.442], [4.37, 2.238, 8.915], [1.907, 9.581, 3.264], [6.897, 4.677, 4.831], [10.127, 2.65, 1.122], [9.115, 5.137, 1.599], [3.786, 7.813, 3.665], [3.601, 4.936, 9.007], [6.495, 3.864, 9.474], [2.169, 3.063, 2.626], [4.72, 4.244, 0.233], [8.573, 6.95, 4.351], [0.307, 8.378, 7.689], [2.079, 8.32, 5.609], [3.426, 8.729, 10.149], [5.351, 4.13, 6.88], [8.494, 2.277, 10.508], [5.532, 8.667, 0.428], [6.796, 5.976, 0.647], [3.604, 11.312, 9.804], [5.811, 7.491, 9.5], [1.994, 2.066, 9.97], [4.21, 6.565, 11.357], [1.164, 2.314, 5.042], [1.155, 4.424, 8.973], [5.228, 1.354, 2.453], [2.543, 3.713, 6.847], [0.771, 10.319, 1.016], [8.704, 8.197, 9.045], [7.77, 9.72, 10.949], [11.222, 7.203, 5.443], [3.282, 1.177, 4.118], [7.908, 2.116, 5.596], [2.424, 5.629, 3.01], [2.003, 4.757, 0.501], [6.625, 8.743, 7.172], [10.147, 6.189, 8.001], [8.102, 0.12, 3.831], [1.858, 6.264, 7.164], [10.407, 9.322, 10.692], [4.982, 5.833, 2.431], [3.289, 11.087, 1.602], [3.774, 10.109, 5.087], [4.384, 5.604, 4.923], [1.202, 10.346, 9.888]], "Si": [[3.524, 1.485, 10.017], [8.159, 9.94, 3.478], [2.728, 10.018, 9.411], [5.285, 5.578, 0.889], [7.407, 0.667, 5.209], [4.561, 0.607, 1.185], [1.887, 1.856, 3.655], [7.657, 9.463, 6.208], [0.044, 10.514, 11.012], [1.001, 7.524, 6.492], [6.628, 9.832, 0.687], [8.037, 3.649, 9.739], [3.844, 6.214, 3.514], [1.789, 10.773, 2.184], [5.33, 4.344, 5.314], [10.012, 1.994, 11.078], [4.835, 1.564, 3.996], [9.058, 5.149, 7.546], [4.763, 7.957, 10.619], [8.38, 5.86, 0.39], [2.277, 4.917, 7.912], [1.781, 2.278, 6.553], [0.813, 2.84, 9.179], [10.046, 3.924, 2.142], [8.95, 8.67, 10.633], [1.679, 4.517, 2.067], [2.903, 8.957, 4.387]]}}, "structure_relaxed_by_dft": {"cubic_cell_side_angstrom": 11.391, "positions_angstrom": {"Al": [[3.242, 10.811, 6.506], [5.061, 3.747, 8.515], [7.04, 7.555, 8.334], [9.833, 8.005, 4.715], [3.314, 4.942, 10.818], [7.833, 5.996, 5.467], [8.413, 3.519, 4.874], [10.042, 7.904, 7.78]], "O": [[5.748, 0.719, 5.015], [8.899, 7.349, 0.151], [1.102, 0.668, 2.848], [7.644, 6.15, 7.313], [0.58, 2.215, 7.665], [7.396, 9.66, 2.064], [10.535, 0.456, 10.994], [8.815, 3.745, 8.281], [7.201, 9.255, 4.642], [2.901, 9.791, 7.809], [8.62, 4.965, 10.456], [10.885, 2.836, 10.041], [0.087, 4.566, 2.344], [4.015, 1.694, 0.127], [2.722, 1.015, 6.73], [9.362, 3.381, 3.498], [4.906, 3.117, 4.365], [9.131, 4.749, 5.941], [5.789, 11.18, 0.532], [9.134, 8.678, 6.391], [9.632, 9.356, 3.62], [7.722, 11.023, 6.446], [4.361, 2.241, 8.893], [1.901, 9.557, 3.259], [6.887, 4.659, 4.826], [10.107, 2.634, 1.134], [9.081, 5.115, 1.604], [3.799, 7.802, 3.63], [3.596, 4.926, 8.985], [6.487, 3.875, 9.453], [2.173, 3.055, 2.614], [4.704, 4.22, 0.222], [8.558, 6.935, 4.32], [0.309, 8.366, 7.664], [2.097, 8.295, 5.587], [3.402, 8.706, 10.132], [5.336, 4.129, 6.869], [8.464, 2.263, 10.492], [5.515, 8.642, 0.443], [6.781, 5.957, 0.622], [3.602, 11.284, 9.786], [5.787, 7.461, 9.488], [1.982, 2.062, 9.941], [4.186, 6.542, 11.339], [1.139, 2.312, 5.021], [1.153, 4.423, 8.952], [5.226, 1.341, 2.459], [2.529, 3.706, 6.821], [0.78, 10.27, 0.998], [8.673, 8.155, 9.012], [7.742, 9.69, 10.899], [11.2, 7.193, 5.418], [3.262, 1.171, 4.113], [7.879, 2.118, 5.632], [2.418, 5.622, 3.006], [1.987, 4.744, 0.497], [6.589, 8.691, 7.144], [10.145, 6.164, 7.982], [8.066, 0.142, 3.842], [1.866, 6.262, 7.149], [10.384, 9.292, 10.644], [4.983, 5.799, 2.427], [3.288, 11.054, 1.6], [3.79, 10.09, 5.067], [4.372, 5.601, 4.918], [1.195, 10.335, 9.838]], "Si": [[3.514, 1.487, 9.994], [8.137, 9.938, 3.469], [2.723, 9.997, 9.381], [5.276, 5.55, 0.882], [7.377, 0.672, 5.23], [4.553, 0.611, 1.18], [1.871, 1.851, 3.638], [7.626, 9.424, 6.194], [0.047, 10.485, 10.972], [1.01, 7.513, 6.469], [6.611, 9.813, 0.676], [8.026, 3.635, 9.714], [3.844, 6.202, 3.501], [1.785, 10.74, 2.17], [5.317, 4.339, 5.304], [9.982, 1.985, 11.059], [4.815, 1.558, 3.997], [9.053, 5.126, 7.528], [4.738, 7.935, 10.607], [8.367, 5.842, 0.387], [2.276, 4.91, 7.889], [1.756, 2.275, 6.531], [0.8, 2.841, 9.156], [10.015, 3.906, 2.152], [8.926, 8.642, 10.591], [1.672, 4.509, 2.065], [2.916, 8.938, 4.365]]}}, "run_times": ["melt and quench on the learned potential PET-MAD-S 1.6, 4 runs (98 to 101 atoms): 3,274 to 3,448 s each on 4 vCPUs (Intel Xeon).", "r²SCAN+rVV10 relaxation in VASP, 6 runs (98 to 101 atoms): 310 to 421 s each on 16 vCPUs (AMD EPYC, Intel Xeon).", "r²SCAN response to a field in VASP, 4 runs (101 atoms): 660 to 1,147 s each on 16 vCPUs (AMD EPYC, Intel Xeon).", "r²SCAN response to a field in VASP (again, by damped steps, as the Born charges had missed their sum rule), 2 runs (101 atoms): 1,655 to 1,709 s each on 16 vCPUs (AMD EPYC).", "r²SCAN+rVV10 force constants in VASP, 4 runs (101 atoms): 581 to 666 s each on 16 vCPUs (AMD EPYC).", "r²SCAN+rVV10 elastic constants in VASP, 6 runs (98 to 101 atoms): 578 to 1,031 s each on 16 vCPUs (AMD EPYC, Intel Xeon).", "HSE06 levels in VASP, 4 runs (101 atoms): 96 to 204 s each on 16 vCPUs (AMD EPYC, Intel Xeon).", "r²SCAN optical spectrum in VASP, 4 runs (101 atoms): 370 to 438 s each on 16 vCPUs (AMD EPYC, Intel Xeon).", "melt and quench on the learned potential PET-MAD-S 1.6 (with VASP's single points, to correct its pressure), 2 runs (101 atoms): 5,660 to 5,827 s each on 4 vCPUs (AMD EPYC)."]}